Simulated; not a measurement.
{"series": "Core levels after adsorption of the hydrides of Si, P, S and Cl on bare cubic TaN(100), distorted", "what_changes": "the element", "about": "These values are gathered from the members' own records, and the series may have further members that aren't given here. A pair of members is compared in the methods that have both. The methods disagree on it if two put it in opposite orders, each by more than any stated margin, and it's otherwise too close to tell if one is within that margin. Signs are counted likewise. A percentage is null where the mean size is within the margin. Agreement between methods doesn't show that they're right.", "quantities": [{"quantity": "shift of the named atom's line from the free molecule's, in eV", "methods_and_checks": ["Plane-wave PAW DFT in VASP 6.6.1, as the difference of total energies with and without a core hole, corrected on a surface for the hole's periodic images. Each functional takes the same structure, which r²SCAN+rVV10 in our DFT code relaxed, mostly from a learned potential's proposal. Each element's binding energies are tied to one measured line, so the functionals' agreement on their size shows little, and it's their changes between members that test them. The runs have a frozen core, and on our test molecules r²SCAN's 2p shifts of Al, Si, P and S were on average 6 to 7% larger than all-electron PySCF's, by up to 0.6 eV, and some metals' were off by as large a share or more. A small shift whose initial- and final-state parts nearly cancel can be off by a larger one. A member with unlike atoms of an element gives the sort that its note names. Unless the quantity names an element, that atom can be of another element from one member to the next, as the one that binds comes first. Outside metals each face has its own zero, its vacuum level, so a change of binding energy between faces includes that of their potentials, and spectra wouldn't show it as it stands. Members can differ in their site and coverage, and their own records have the known errors."], "members": [{"member": "SiH4", "note": "2p3/2 of Si in SiH4, bonded to 4 H, and to N of the surface; counted from free SiH4's Si bonded to 4 H; its own record has a doubt; its sort is unchecked against measurements. Here the slab is probably too thin or too distorted, so Ta's lines may be off by 0.8 eV, which can be most of a shift, and others are less sure.", "r²SCAN": -2.26, "RPBE": -2.47, "PBEsol": -2.23}, {"member": "PH3", "note": "2p3/2 of P in PH3, bonded to 3 H, and to Ta of the surface; counted from free PH3's P bonded to 3 H; its own record has a doubt; its sort is unchecked against measurements. Here the slab is probably too thin or too distorted, so Ta's lines may be off by 0.8 eV, which can be most of a shift, and others are less sure.", "r²SCAN": -1.91, "RPBE": -2.13, "PBEsol": -1.86}, {"member": "H2S", "note": "2p3/2 of S in H2S, bonded to 2 H, and to Ta of the surface; counted from free H2S's S bonded to 2 H; its own record has a doubt; its sort is unchecked against measurements. Here the slab is probably too thin or too distorted, so Ta's lines may be off by 0.8 eV, which can be most of a shift, and others are less sure.", "r²SCAN": -2.43, "RPBE": -2.63, "PBEsol": -2.31}], "agreement": {"margin": 0.1, "all methods": {"on_each_member's_sign": {"agree": 3, "disagree": 0}, "on_each_pair's_order": {"agree": 2, "disagree": 0, "too_close_to_tell": 1}}, "RPBE against r²SCAN": {"on_each_member's_sign": {"agree": 3, "disagree": 0}, "on_each_pair's_order": {"agree": 3, "disagree": 0}, "mean_difference": -0.21, "mean_absolute_difference_as_percent_of_the_mean_size": 9.5, "mean_absolute_difference_in_changes_between_members_as_percent_of_their_mean_size": 3.8}, "PBEsol against r²SCAN": {"on_each_member's_sign": {"agree": 3, "disagree": 0}, "on_each_pair's_order": {"agree": 2, "disagree": 0, "too_close_to_tell": 1}, "mean_difference": 0.0667, "mean_absolute_difference_as_percent_of_the_mean_size": 3.0, "mean_absolute_difference_in_changes_between_members_as_percent_of_their_mean_size": 17.3}}}, {"quantity": "shift from the substrate's own line, of a surface atom that the species has changed, in eV", "methods_and_checks": ["Plane-wave PAW DFT in VASP 6.6.1, as the difference of total energies with and without a core hole, corrected on a surface for the hole's periodic images. Each functional takes the same structure, which r²SCAN+rVV10 in our DFT code relaxed, mostly from a learned potential's proposal. Each element's binding energies are tied to one measured line, so the functionals' agreement on their size shows little, and it's their changes between members that test them. The runs have a frozen core, and on our test molecules r²SCAN's 2p shifts of Al, Si, P and S were on average 6 to 7% larger than all-electron PySCF's, by up to 0.6 eV, and some metals' were off by as large a share or more. A small shift whose initial- and final-state parts nearly cancel can be off by a larger one. A member with unlike atoms of an element gives the sort that its note names. Unless the quantity names an element, that atom can be of another element from one member to the next, as the one that binds comes first. Outside metals each face has its own zero, its vacuum level, so a change of binding energy between faces includes that of their potentials, and spectra wouldn't show it as it stands. Members can differ in their site and coverage, and their own records have the known errors."], "members": [{"member": "SiH4", "note": "1s of surface N bonded to 5 Ta, and to Si of the species; its own record has a doubt; its sort is unchecked against measurements. Here the slab is probably too thin or too distorted, so Ta's lines may be off by 0.8 eV, which can be most of a shift, and others are less sure.", "r²SCAN": -0.48, "RPBE": -0.49, "PBEsol": -0.49}, {"member": "PH3", "note": "4f7/2 of surface Ta bonded to 5 N, and to P of the species; its own record has a doubt; its sort is unchecked against measurements. Here the slab is probably too thin or too distorted, so Ta's lines may be off by 0.8 eV, which can be most of a shift, and others are less sure.", "r²SCAN": -0.22, "RPBE": -0.25, "PBEsol": -0.25}, {"member": "H2S", "note": "4f7/2 of surface Ta bonded to 5 N, and to S of the species; its own record has a doubt; its sort is unchecked against measurements. Here the slab is probably too thin or too distorted, so Ta's lines may be off by 0.8 eV, which can be most of a shift, and others are less sure.", "r²SCAN": -0.14, "RPBE": -0.16, "PBEsol": -0.16}], "agreement": {"margin": 0.1, "all methods": {"on_each_member's_sign": {"agree": 3, "disagree": 0}, "on_each_pair's_order": {"agree": 2, "disagree": 0, "too_close_to_tell": 1}}, "RPBE against r²SCAN": {"on_each_member's_sign": {"agree": 3, "disagree": 0}, "on_each_pair's_order": {"agree": 2, "disagree": 0, "too_close_to_tell": 1}, "mean_difference": -0.02, "mean_absolute_difference_as_percent_of_the_mean_size": 7.1, "mean_absolute_difference_in_changes_between_members_as_percent_of_their_mean_size": 5.9}, "PBEsol against r²SCAN": {"on_each_member's_sign": {"agree": 3, "disagree": 0}, "on_each_pair's_order": {"agree": 2, "disagree": 0, "too_close_to_tell": 1}, "mean_difference": -0.02, "mean_absolute_difference_as_percent_of_the_mean_size": 7.1, "mean_absolute_difference_in_changes_between_members_as_percent_of_their_mean_size": 5.9}}}]}